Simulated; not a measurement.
{"formula": "Hf2TiC3", "space_group": "P-3m1", "property": "Raman spectrum", "method": {"name": "harmonic modes at Γ, from force constants by perturbation theory in r²SCAN", "program": "The DFT code, with our own scripts for the modes and their symmetries", "known_error": "In our tests on 8 metals, half of 23 measured Raman lines were met within 2.1%, but three were 13 to 15% off."}, "notes": ["Only a few kinds of bond are examined in naming a mode's motion, so it may also stretch others.", "The lines' areas aren't calculated.", "The k-points can move a metal's low modes far: in our tests a denser mesh raised one by half in one metal, and made a large imaginary one real in another.", "The values leave out spin–orbit coupling."], "caution": "Some of these results are doubtful; see the notes after them.", "structure": {"cell": {"a": 3.217, "c": 7.85}, "sites": [["Hf", "2d", "1/3", "2/3", 0.3276], ["Ti", "1a", 0, 0, 0], ["C", "1b", 0, 0, 0.5], ["C", "2d", "1/3", "2/3", 0.8436]], "relaxed_in": "r²SCAN", "starting_structure": "a calculated one from the Open Quantum Materials Database"}, "values": {"lines_allowed_by_symmetry": 4, "strongest_line_cm-1": null, "strongest_line_percent_of_area": null, "strongest_line_efficiency_1e-9_per_cm_per_sr": null, "total_efficiency_1e-9_per_cm_per_sr": null, "lines": [{"frequency_cm-1": 120, "symmetry": "Eg", "kinetic_energy_and_motion": "Hf 99%"}, {"frequency_cm-1": 210, "symmetry": "A1g", "kinetic_energy_and_motion": "Hf 99%"}, {"frequency_cm-1": 526, "symmetry": "Eg", "kinetic_energy_and_motion": "C 99%; stretches Hf–C and Ti–C"}, {"frequency_cm-1": 672, "symmetry": "A1g", "kinetic_energy_and_motion": "C 99%; stretches Hf–C and Ti–C"}], "optical_modes_by_where_symmetry_allows_them": {"Raman": "2A1g + 2Eg", "infrared": "3A2u + 3Eu"}}, "ground_state": {"method": "r²SCAN", "program": "dft", "energy_above_hull_meV_per_atom": 40, "magnetic_order": "none"}, "notes_on_the_results": {"notes": ["In r²SCAN the crystal has no gap, so any laser would be in resonance.", "A separate calculation of its harmonic spectrum, by frozen waves, found no imaginary mode at its own wavevectors."]}, "run_times": {"this_property": ["r²SCAN DFPT Γ-point phonons with their ground state (6 atoms, 1,125 k-points): 3.8 min on 16 vCPUs (Intel Xeon)."]}}